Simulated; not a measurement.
{"material": "amorphous SiO₂/largely crystalline HfO₂ with an oxide layer of 50% La and 50% Ta", "family": "dipole layers between amorphous silica and largely crystalline hafnia", "design": {"dopant": "La", "codopant": "Ta", "share": 50}, "added_cations_1e14_per_cm2": {"La": 3.63, "Ta": 3.63}, "method": "Learned potentials made this structure. NEP89 quenched the two films, and PET-MAD relaxed them, and then, with every mass set to 25 u, melted the middle of the stack at 5000 K, held it at 3200 K for 4.5 ps, cooled it to 1400 K in 9 ps and then to 100 K, and relaxed it. r²SCAN at 500 eV (PAW, Γ point, dipole correction) then relaxed it for up to 12 steps, towards 0.12 eV/Å. Atoms tagged 0 stayed where the potentials put them, and those tagged 2 moved as one body. The undoped stacks' and crystalline oxides' values were calculated beforehand in the DFT code, with the same PAW files. A threshold shift is the vacuum step of a blank, which is the same stack with a layer of HfO₂, less this stack's.", "check_against_measurements": "This method missed its check: for six elements, differences between mean shifts were 0.32 V off, where 0.25 was allowed and predicting no change gives 0.44. That supports a large change's direction, and not its size. The other quantities are unchecked.", "limits": "There is no silicon channel, gate metal or fixed charge, and the layer was put at the interface by hand. The potentials have no explicit long-range electrostatics. PET-MAD's energies favour large dipoles more than r²SCAN's do, so it probably exaggerates differences between layers. The slab's free faces can set its gap. The melt's height is fixed by an assumed volume for each oxide, which the added thickness mostly repeats.", "note": "This is one small glass. Its step scatters from glass to glass by 0.6 to 1.2 V, depending on the layer, so only the mean of many is a prediction. A state's shares are as the DFT code divides it among the atoms, and another division would give other shares.", "zero_of_the_shifts": "The blank only adds HfO₂ to HfO₂, which should shift nothing, yet its vacuum step lies 0.26 ± 0.05 V from that of the stack with no layer, for an unknown cause. So the zero of these shifts is unsure by about that much, and those from the blank were mostly more negative than the measured ones.", "threshold_shift_of_all_cells_V": {"mean": -0.384, "standard_error": 0.066, "cells": 128, "mean_from_the_stack_with_no_layer": -0.119}, "r2SCAN": {"vacuum_step_hafnia_less_silica_eV": -0.93, "slab_gap_eV": 3.618, "highest_filled_state_shares": {"O": 0.94, "Si": 0.0, "Hf": 0.03, "La": 0.02, "Ta": 0.0}, "lowest_empty_state_shares": {"O": 0.38, "Si": 0.0, "Hf": 0.22, "La": 0.2, "Ta": 0.2}, "threshold_shift_V": -0.465, "largest_force_left_eV_per_angstrom": 0.044, "dopants": {"La": {"effective_coordination_number": 5.56, "oxygen_bond_angstrom": 2.45, "share_of_its_oxygens_on_Si": 0.09, "share_of_its_oxygens_on_Hf": 0.87}, "Ta": {"effective_coordination_number": 4.82, "oxygen_bond_angstrom": 1.936, "share_of_its_oxygens_on_Si": 0.05, "share_of_its_oxygens_on_Hf": 0.8}}, "Si_O_Si_bridges": 44, "oxygens_on_one_Si": 8, "O_O_bonds": 0}, "structure_from_the_learned_potentials": {"cell_angstrom": [10.5, 10.5, 30.0], "elements": "O O Si O Si O O O O O Si Si O O O O O O O Si O O Si O O O O O Si O O O O Si O Si O Si O O Si O O O Si O O O Si O Si Si Si Si Si O O O O O O O O O Si Si Si Si O Si O Si O O O Hf O O O O O O O Hf Hf O O O O O Hf Hf O O O O O O Hf Hf O O Hf O Hf O O Hf Hf O Hf Hf O O Hf O Hf O O Hf O O O O O O Hf O Hf O O Hf O O O Hf O Hf Hf O O Hf Hf O O La O Ta La Ta O O La O Ta O O O O O O O O La O O O Ta", "tags": "111011001000011111000100110010101011101010011011010000000011000001111111212212121112222111212211112111111221122112221222212122221122111211222112111111111111111111111111", "positions_angstrom": [[2.24, 3.6, 12.063], [10.244, 4.662, 9.684], [2.332, 0.415, 9.608], [2.556, 7.418, 8.854], [1.754, 2.088, 12.014], [7.594, 6.401, 17.767], [2.048, 0.667, 8.027], [3.734, 3.728, 6.094], [1.57, 9.545, 10.007], [0.396, 8.59, 7.81], [4.088, 7.032, 8.504], [5.14, 9.681, 6.975], [4.251, 5.845, 7.416], [4.258, 0.959, 16.659], [9.561, 5.764, 16.048], [7.366, 4.299, 15.951], [0.1, 7.338, 9.996], [0.854, 5.747, 11.834], [7.866, 5.01, 7.704], [4.957, 4.532, 6.778], [5.914, 10.472, 8.176], [8.272, 10.479, 9.362], [1.022, 4.642, 8.667], [4.654, 8.32, 7.714], [6.317, 1.425, 10.422], [6.167, 9.29, 10.365], [7.579, 8.41, 8.005], [7.849, 2.363, 8.444], [9.353, 1.27, 12.54], [9.134, 9.117, 5.933], [9.419, 10.134, 12.67], [1.551, 3.405, 7.755], [7.13, 4.233, 10.122], [1.189, 8.236, 9.158], [6.041, 9.076, 15.824], [10.172, 5.952, 10.73], [4.548, 8.132, 12.12], [7.139, 3.821, 8.524], [3.544, 5.773, 11.899], [9.204, 5.132, 5.562], [2.232, 5.03, 11.362], [6.347, 9.361, 5.899], [3.873, 10.435, 6.302], [2.255, 4.92, 9.722], [8.947, 9.158, 13.883], [7.524, 7.031, 5.818], [4.005, 10.157, 14.444], [1.682, 1.612, 10.466], [2.306, 0.413, 6.444], [3.893, 0.292, 10.062], [7.704, 5.474, 6.156], [7.001, 9.549, 9.0], [0.225, 5.644, 5.949], [2.143, 3.384, 6.214], [7.676, 8.526, 6.38], [5.615, 3.677, 7.995], [6.231, 4.824, 5.749], [2.024, 1.841, 5.71], [4.894, 6.71, 9.825], [8.836, 1.809, 11.084], [0.423, 7.21, 5.493], [0.58, 5.734, 7.543], [1.295, 9.807, 5.778], [1.266, 4.502, 5.384], [0.193, 8.676, 6.218], [4.791, 6.716, 11.442], [7.355, 5.005, 11.552], [7.854, 1.472, 9.842], [8.725, 5.902, 11.41], [5.344, 0.166, 10.756], [0.661, 0.674, 16.7], [4.272, 0.959, 13.522], [9.198, 6.888, 22.781], [3.743, 7.115, 17.165], [7.448, 9.641, 24.554], [5.701, 8.352, 24.175], [7.555, 8.637, 20.116], [2.203, 4.368, 22.591], [5.79, 1.337, 18.988], [3.952, 1.958, 24.613], [7.346, 4.071, 12.872], [8.435, 1.764, 13.765], [4.455, 4.541, 15.855], [9.204, 3.109, 24.179], [0.45, 0.524, 23.08], [5.706, 4.36, 22.594], [0.454, 1.958, 24.608], [7.431, 8.615, 13.585], [0.403, 0.325, 21.007], [4.911, 9.432, 18.422], [9.199, 8.353, 24.173], [0.674, 6.986, 19.105], [3.946, 9.642, 24.549], [7.45, 7.2, 24.601], [3.931, 0.083, 20.972], [8.096, 3.672, 19.057], [3.609, 5.665, 21.005], [10.34, 8.578, 19.84], [7.45, 5.769, 23.074], [6.017, 0.085, 17.176], [5.454, 5.32, 19.078], [7.922, 10.113, 17.983], [5.729, 9.835, 20.238], [7.375, 0.599, 20.961], [3.953, 6.681, 19.14], [3.947, 7.202, 24.6], [3.95, 4.397, 24.546], [2.084, 9.854, 20.494], [6.953, 6.754, 19.602], [0.446, 9.643, 24.545], [3.948, 5.771, 23.074], [3.578, 6.178, 15.435], [7.733, 5.518, 20.935], [7.454, 1.956, 24.616], [3.951, 0.524, 23.087], [0.452, 4.399, 24.542], [6.986, 2.898, 14.468], [5.704, 9.611, 22.596], [2.201, 6.89, 22.777], [5.704, 3.106, 24.181], [2.203, 1.638, 22.792], [6.198, 6.081, 11.875], [5.7, 6.884, 22.784], [2.415, 8.088, 19.584], [2.198, 9.614, 22.591], [9.202, 4.363, 22.591], [2.203, 3.11, 24.177], [5.703, 1.635, 22.799], [5.413, 8.834, 13.782], [2.153, 8.018, 15.075], [9.201, 1.639, 22.795], [7.452, 0.521, 23.088], [3.634, 3.117, 20.047], [0.516, 5.682, 20.94], [0.665, 3.185, 20.024], [2.199, 8.354, 24.17], [5.155, 6.976, 14.491], [9.476, 4.355, 20.4], [0.449, 5.773, 23.069], [7.455, 4.397, 24.549], [9.194, 9.614, 22.594], [9.035, 10.108, 20.106], [9.002, 0.76, 16.75], [0.451, 7.203, 24.596], [1.651, 5.512, 15.106], [6.096, 3.024, 20.408], [5.257, 7.746, 20.223], [0.914, 1.804, 18.199], [7.315, 6.963, 15.601], [0.581, 6.988, 15.395], [2.879, 1.298, 12.838], [5.173, 2.158, 14.082], [4.223, 3.055, 17.473], [7.204, 1.558, 16.167], [8.75, 4.489, 17.273], [1.977, 3.113, 17.498], [0.665, 7.604, 17.203], [2.171, 0.548, 18.854], [9.023, 9.842, 15.341], [5.25, 0.184, 12.396], [9.841, 5.457, 18.721], [9.811, 7.762, 14.117], [9.658, 1.105, 18.821], [2.88, 9.598, 16.724], [0.339, 1.867, 12.726], [2.231, 5.445, 18.937], [9.685, 2.899, 16.978], [2.316, 4.306, 20.491]]}, "structure_after_r2SCAN": {"cell_angstrom": [10.5, 10.5, 30.0], "elements": "O O Si O Si O O O O O Si Si O O O O O O O Si O O Si O O O O O Si O O O O Si O Si O Si O O Si O O O Si O O O Si O Si Si Si Si Si O O O O O O O O O Si Si Si Si O Si O Si O O O Hf O O O O O O O Hf Hf O O O O O Hf Hf O O O O O O Hf Hf O O Hf O Hf O O Hf Hf O Hf Hf O O Hf O Hf O O Hf O O O O O O Hf O Hf O O Hf O O O Hf O Hf Hf O O Hf Hf O O La O Ta La Ta O O La O Ta O O O O O O O O La O O O Ta", "tags": "111011001000011111000100110010101011101010011011010000000011000001111111212212121112222111212211112111111221122112221222212122221122111211222112111111111111111111111111", "positions_angstrom": [[2.339, 3.561, 12.028], [10.259, 4.641, 9.692], [2.314, 0.417, 9.608], [2.556, 7.418, 8.854], [1.742, 2.086, 12.01], [7.648, 6.347, 17.566], [2.048, 0.667, 8.027], [3.734, 3.728, 6.094], [1.568, 9.542, 10.008], [0.396, 8.59, 7.81], [4.088, 7.032, 8.504], [5.14, 9.681, 6.975], [4.251, 5.845, 7.416], [4.265, 0.833, 16.534], [9.622, 5.703, 15.832], [7.376, 4.276, 15.804], [0.125, 7.314, 10.002], [0.9, 5.707, 11.834], [7.866, 5.01, 7.704], [4.957, 4.532, 6.778], [5.914, 10.472, 8.176], [8.274, 10.474, 9.36], [1.022, 4.642, 8.667], [4.654, 8.32, 7.714], [6.328, 1.426, 10.406], [6.154, 9.296, 10.352], [7.579, 8.41, 8.005], [7.849, 2.363, 8.444], [9.365, 1.308, 12.485], [9.134, 9.117, 5.933], [9.513, 10.176, 12.552], [1.551, 3.405, 7.755], [7.132, 4.246, 10.107], [1.189, 8.236, 9.158], [6.126, 9.016, 15.668], [10.208, 5.928, 10.742], [4.518, 8.133, 12.047], [7.139, 3.821, 8.524], [3.596, 5.738, 11.899], [9.204, 5.132, 5.562], [2.282, 5.001, 11.351], [6.347, 9.361, 5.899], [3.873, 10.435, 6.302], [2.268, 4.918, 9.71], [9.008, 9.157, 13.72], [7.524, 7.031, 5.818], [4.003, 10.052, 14.363], [1.643, 1.603, 10.464], [2.306, 0.413, 6.444], [3.884, 0.322, 10.026], [7.704, 5.474, 6.156], [7.001, 9.549, 9.0], [0.225, 5.644, 5.949], [2.143, 3.384, 6.214], [7.676, 8.526, 6.38], [5.615, 3.677, 7.995], [6.231, 4.824, 5.749], [2.024, 1.841, 5.71], [4.905, 6.675, 9.803], [8.865, 1.855, 11.029], [0.423, 7.21, 5.493], [0.58, 5.734, 7.543], [1.295, 9.807, 5.778], [1.266, 4.502, 5.384], [0.193, 8.676, 6.218], [4.814, 6.712, 11.417], [7.37, 5.012, 11.529], [7.864, 1.472, 9.828], [8.769, 5.864, 11.434], [5.332, 0.179, 10.717], [0.673, 0.564, 16.58], [4.217, 0.888, 13.49], [9.221, 6.773, 22.577], [3.801, 6.964, 16.951], [7.471, 9.526, 24.35], [5.724, 8.237, 23.971], [7.612, 8.51, 19.93], [2.226, 4.253, 22.387], [5.811, 1.251, 18.811], [3.975, 1.843, 24.409], [7.296, 4.064, 12.828], [8.376, 1.732, 13.675], [4.515, 4.439, 15.588], [9.228, 2.995, 23.975], [0.473, 0.409, 22.876], [5.729, 4.245, 22.39], [0.477, 1.843, 24.404], [7.493, 8.645, 13.386], [0.427, 0.24, 20.803], [4.971, 9.303, 18.243], [9.222, 8.238, 23.969], [0.729, 6.903, 18.872], [3.969, 9.528, 24.345], [7.473, 7.086, 24.397], [3.946, -0.062, 20.777], [8.152, 3.606, 18.841], [3.64, 5.576, 20.8], [10.452, 8.527, 19.616], [7.473, 5.654, 22.871], [6.043, 0.01, 17.036], [5.501, 5.203, 18.854], [7.972, 10.054, 17.843], [5.749, 9.703, 20.077], [7.406, 0.473, 20.76], [4.002, 6.563, 18.938], [3.97, 7.088, 24.397], [3.973, 4.283, 24.342], [2.078, 9.713, 20.302], [6.993, 6.652, 19.399], [0.469, 9.529, 24.341], [3.972, 5.656, 22.871], [3.646, 6.088, 15.187], [7.754, 5.412, 20.734], [7.477, 1.841, 24.412], [3.974, 0.409, 22.883], [0.475, 4.284, 24.338], [6.919, 2.856, 14.389], [5.727, 9.496, 22.392], [2.224, 6.776, 22.573], [5.728, 2.992, 23.977], [2.226, 1.524, 22.588], [6.253, 6.135, 11.825], [5.723, 6.77, 22.58], [2.482, 7.997, 19.313], [2.221, 9.499, 22.387], [9.226, 4.248, 22.387], [2.226, 2.995, 23.973], [5.726, 1.52, 22.595], [5.479, 8.818, 13.679], [2.23, 7.913, 14.868], [9.224, 1.524, 22.591], [7.475, 0.407, 22.884], [3.648, 3.036, 19.84], [0.55, 5.596, 20.735], [0.692, 3.098, 19.844], [2.222, 8.24, 23.966], [5.244, 6.935, 14.33], [9.511, 4.28, 20.198], [0.472, 5.658, 22.865], [7.478, 4.282, 24.345], [9.217, 9.499, 22.39], [9.048, 10.011, 19.88], [9.028, 0.735, 16.6], [0.474, 7.088, 24.393], [1.712, 5.415, 14.87], [6.111, 2.964, 20.182], [5.302, 7.62, 20.033], [0.961, 1.674, 18.086], [7.413, 6.91, 15.4], [0.648, 6.894, 15.161], [2.804, 1.215, 12.836], [5.102, 2.097, 14.052], [4.222, 2.964, 17.234], [7.188, 1.528, 16.062], [8.802, 4.425, 17.073], [1.976, 2.994, 17.338], [0.741, 7.518, 16.976], [2.228, 0.414, 18.689], [9.056, 9.818, 15.187], [5.222, 0.185, 12.345], [9.886, 5.388, 18.516], [9.876, 7.757, 13.922], [9.668, 1.083, 18.658], [2.884, 9.437, 16.622], [0.312, 1.986, 12.72], [2.264, 5.349, 18.729], [9.698, 2.832, 16.739], [2.331, 4.219, 20.295]]}, "run_times": ["melt and quench of 2 cells with the learned potential PET-MAD, 64 runs (168 atoms): 2,310 to 6,753 s each on 4 vCPUs (AMD EPYC, Intel Xeon).", "r²SCAN relaxation, 128 runs (168 atoms): 128 to 709 s each on 16 vCPUs (AMD EPYC, Intel Xeon).", "HSE06 single point, 4 runs (168 atoms): 451 to 754 s each on 16 vCPUs (AMD EPYC)."]}